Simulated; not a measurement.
{"formula": "Y2AgGa3", "space_group": "Cm", "property": "Bader charges", "method": {"name": "r²SCAN, with Bader's analysis of the density", "program": "our DFT code", "known_error": "In our tests on over 100 crystals, our DFT code's and VASP's mean charges of an element differed by 0.01 e in the median, and by about 0.3 e at most, in perchlorates, where our DFT code's match a calculation with all the electrons."}, "notes": ["Sites are numbered by element in the order of the structure's list, and are given only where an element's atoms differ by 0.05 e or more.", "A Bader charge is not an oxidation state: in a salt it's usually smaller, and in an alloy it also counts how the atoms share the space.", "Our own script averages the atoms' charges, and gives any maximum of the density on a bond between two like atoms of a non-metal or metalloid to those atoms.", "Electrons between the atoms, as in an electride, count as an atom's unless the density has a maximum there."], "caution": "The crystal's structure or ground state is in some doubt; see the notes after the results.", "values": {"mean_charges_e": {"Y": 1.61, "Ag": -0.98, "Ga": -0.74}, "charges_of_unlike_sites_e": {"Ga1": -0.84, "Ga2": -0.66, "Ga3": -0.73}, "mean_basin_volumes_Å3": {"Y": 16.6, "Ag": 23.7, "Ga": 22.2}}, "structure": {"cell": {"a": 10.519, "b": 4.446, "c": 7.229, "beta": 133.17}, "sites": [["Y", "2a", 0, 0, 0], ["Y", "2a", 0.0652, 0, 0.5682], ["Ag", "2a", 0.3646, 0, 0.5687], ["Ga", "2a", 0.3683, 0, 0.1564], ["Ga", "2a", 0.6915, 0, 0.4038], ["Ga", "2a", 0.6965, 0, 0.989]], "relaxed_in": "r²SCAN", "starting_structure": "a calculated one from the Alexandria database"}, "ground_state": {"method": "r²SCAN", "program": "our DFT code", "energy_above_hull_meV_per_atom": 30, "magnetic_order": "ferromagnetic"}, "notes_on_the_results": {"notes": ["The remaining notes are on the crystal's structure and ground state.", "Another structure of this formula, one built by analogy with a form of Er₂CoGa₃, in space group P6_3/mmc, lies 12 meV per atom below the crystal.", "DFT often gives a metal weak moments that the real one lacks, so this one's may not be real."]}, "run_times": {"this_property": ["Our DFT code, r²SCAN single point with Bader charges (6 atoms, 768 k-points, spin-polarised): 82 s on 16 vCPUs (Intel Xeon)."]}}